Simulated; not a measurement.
{"compound": "FeNi2(acac)3(hfac)4", "formula": "C35H25F24FeNi2O14", "g_per_mol": 1298.8, "ligands_with_charges_guessed_from_their_bond_lengths": {"acac": "CC(=O)C=C(C)[O-], bound 1 by 2 O, 2 by 2 O to 3 metal atoms", "hfac": "FC(F)(F)C(=O)C=C([O-])C(F)(F)F, bound by 2 O"}, "crystal": "The start is a measured structure (at 100 K, Lieberman et al., 2015, doi:10.1039/C4SC04002C; COD 1518766). Some of its sites were disordered, and only one of each was kept. As it's used here, it's in P2_1 and is made of molecules, with 2 C35H25F24FeNi2O14 in a primitive cell.", "method": "Plane-wave PAW DFT in VASP 6.6.1, at 520 eV, without spin–orbit coupling. rev-vdW-DF2 relaxed the crystal, with its cell and in its starting symmetry unless a mode at Γ proved clearly unstable, and the free molecule. r²SCAN-D4, r²SCAN+rVV10 and, in all but the dearest crystals, PBE0-D4 are single points on those structures. The compound is taken to stay this crystal and to evaporate whole: melting, other crystal forms, the loss of a ligand and decomposition weren't calculated, so a value doesn't show that it can be sublimed. Each molecule is in a cube that keeps it over 9 Å from its images, with a dipole correction. The crystal's k-mesh is 2×2×1 for its energies, in a primitive cell of 9.7×12.0×20.7 Å, and repeats over at least 10.5 Å for its relaxation. This crystal has no PBE0-D4, as it would probably have taken over 10 hours on the one machine of 32 CPUs that a run has. No larger or smaller molecule was tried in the vapour. Its vibrations weren't calculated, so it has no vapour pressure, and the crystal's stability is untested.", "known_errors": ["In a check against measurements, rev-vdW-DF2 met our marks for enthalpies and temperatures, but missed our mark for changes between like compounds. They're mostly halides, carbonyls, cyclopentadienyls and β-diketonates, with no amide or alkoxide. Some vibrations, single points and gases' shapes were redone after its first scores.", "On 69 measured crystals the enthalpy's mean error was 13% in rev-vdW-DF2, 13% in r²SCAN-D4, 19% in r²SCAN+rVV10 and 11% in PBE0-D4, with biases of +8%, +3%, +17% and +3%. Part of that is the measurements', as two of one compound differ by 13% on average, in the 39 that have several. In rev-vdW-DF2 the change between 92 like pairs was off by 14 kJ/mol (81% of its mean size), with the right sign in 40 of the 53 changes of 10 kJ/mol or more.", "On 29, the kelvins at which a measured pressure is reached were off by 8%, 12%, 8% and 12%, in that order of methods, and the pressures by a mean 1.0, 1.6, 1.0 and 1.7 powers of ten. For the 16 metal-organics, hypothetical packings included, log10 of the calculated pressure over the measured one averaged +1.2, +1.9, +0.1 and +2.4, and 9 M(acac)3's entropies of sublimation were 12 to 20% too high, which r²SCAN+rVV10's high enthalpies offset.", "Hypothetical packings were off by 24% in 25 enthalpies and 15% in 6 temperatures, in rev-vdW-DF2. The worst temperature, ZrBr4's, was off by -44%.", "A second DFT program, our DFT code, repeated 44 early crystals' static energies on the same structures. It differed by a mean 1.5% in r²SCAN+rVV10, but was always lower in rev-vdW-DF2: by 4 to 7% for compounds with carbon, and by up to 18% for halides.", "In small crystals, 680 eV (six tested) or finer grids (five) moved the static energies by 0.6% at most. Another 3 Å on the least vacuum and the mesh's least repeat (eleven) moved them by up to 0.3%, or 2% in SbI3. A larger cell for the vibrations moved six crystals' entropies by up to 1.6%, and their lowest optical modes by up to 7%, but in 39 whose first cell had forces of over 0.04 eV/Å it moved the entropy by up to 6%, and in 17 of those a low mode by 10 to 58%. ", "For a random 30 early molecules of over 35 atoms, a longer search of the gas's shapes, from another seed, gained at most 0.6 kJ/mol (0.3% of the static energy). "], "spin": {"net_unpaired_electrons": "9", "about": "The lowest that a first search found in r²SCAN, for the molecule in its starting shape. It's held in both phases, with the crystal's molecules parallel. The others may differ in a metal's own spin, and so needn't be a ladder of couplings. A second search started with some metals' moments reversed or lowered, and the others are the lowest from both. It found a state with 1 net unpaired electrons 1.8 kJ/mol under the first search's lowest (1.0% of the first static energy), but nothing else was calculated in that state.", "others_in_kJ_per_mol_above_it": {"1 (partly opposed)": -2, "5 (partly opposed)": -1, "3 (partly opposed)": 81, "7": 81, "11": 243}}, "sublimation": [{"change": "FeNi2(acac)3(hfac)4, crystal → FeNi2(acac)3(hfac)4, gas", "static_energy_kJ_per_mol": {"rev-vdW-DF2": 187.0, "r²SCAN-D4": 182.5, "r²SCAN+rVV10": 226.1, "range": "43.6 kJ/mol, 22% of their mean size"}, "enthalpy_at_298_K_kJ_per_mol_guessed_as_2RT_less": {"rev-vdW-DF2": 182.0, "r²SCAN-D4": 177.5, "r²SCAN+rVV10": 221.2, "range": "43.7 kJ/mol, 23% of their mean size"}}], "parts_of_the_first_static_energy_kJ_per_mol": {"parting_the_rigid_molecules_in_rev-vdW-DF2": 203.4, "their_relaxing_in_the_gas_in_rev-vdW-DF2": -16.4, "the_D4_term_of_r²SCAN-D4": 121.7}, "in_rev-vdW-DF2": {"mean_bonds_Å": {"measured": {"Fe–O": 2.004, "Ni–O": 2.058}, "relaxed_crystal": {"Fe–O": 2.024, "Ni–O": 2.042}, "gas": {"Fe–O": 2.02, "Ni–O": 2.039}}, "crystal": {"density_g_per_cm3": 1.837, "short_contacts_between_molecules_Å": {"F···H": 2.39, "F···F": 2.77, "H···H": 2.29, "Ni···F": 4.03}, "space_group": "P2_1", "hall_symbol": "P 2yb", "cell_Å_and_degrees": [9.716, 20.657, 11.992, 90.0, 102.678, 90.0], "fractional_sites": "Ni 0.4568 0.3827 0.3297; Ni 0.7689 0.4737 0.7088; Fe 0.6483 0.5030 0.4387; F 0.0783 0.4759 0.0830; F 0.1454 0.4485 0.9258; F 0.2573 0.5256 0.0357; F 0.3008 0.2045 0.1053; F 0.3514 0.2435 0.9485; F 0.5223 0.2124 0.0900; F 0.0925 0.2567 0.4658; F 0.1864 0.1721 0.3994; F 0.0808 0.2472 0.2813; F 0.7846 0.2724 0.6104; F 0.6645 0.1815 0.5844; F 0.7619 0.2193 0.4487; F 0.9763 0.3341 0.0120; F 0.0131 0.2856 0.8581; F 0.8462 0.2507 0.9404; F 0.3368 0.3956 0.7817; F 0.3865 0.2953 0.7433; F 0.3460 0.3677 0.6066; F 0.6428 0.5858 0.0127; F 0.7971 0.5142 0.0982; F 0.8608 0.6157 0.0881; F 0.1747 0.6464 0.8549; F 0.2300 0.5546 0.7827; F 0.1078 0.6279 0.6707; O 0.8127 0.5529 0.4154; O 0.5289 0.5662 0.3359; O 0.3429 0.4370 0.2088; O 0.4751 0.3116 0.2205; O 0.2894 0.3316 0.3568; O 0.5877 0.3325 0.4493; O 0.8701 0.3994 0.8000; O 0.5857 0.4284 0.6900; O 0.7382 0.5106 0.8555; O 0.9394 0.5271 0.7132; O 0.4556 0.4604 0.4397; O 0.6317 0.5408 0.5908; O 0.6475 0.4336 0.3193; O 0.7894 0.4433 0.5453; C 0.7020 0.6373 0.2932; C 0.3805 0.5437 0.5478; C 0.8790 0.3950 0.3963; C 0.3155 0.3581 0.0580; C 0.4284 0.2450 0.4592; C 0.6632 0.3391 0.8160; C 0.9376 0.5829 0.8889; C 0.8198 0.6057 0.3590; C 0.5630 0.6144 0.2793; C 0.3542 0.4935 0.4671; C 0.5130 0.5622 0.6114; C 0.7603 0.4023 0.3075; C 0.8890 0.4121 0.5113; C 0.2937 0.4176 0.1077; C 0.3994 0.3096 0.1197; C 0.3047 0.2753 0.4004; C 0.5599 0.2758 0.4776; C 0.8079 0.3526 0.8367; C 0.5644 0.3776 0.7423; C 0.8200 0.5519 0.9144; C 0.9887 0.5673 0.7917; C 0.9656 0.6315 0.3645; C 0.4456 0.6445 0.1924; C 0.2057 0.4772 0.4101; C 0.5237 0.6073 0.7104; C 0.7575 0.3717 0.1936; C 0.0176 0.3938 0.5987; C 0.1931 0.4669 0.0360; C 0.3948 0.2423 0.0644; C 0.1655 0.2371 0.3860; C 0.6929 0.2368 0.5318; C 0.9106 0.3050 0.9123; C 0.4077 0.3585 0.7186; C 0.7807 0.5675 0.0293; C 0.1260 0.5999 0.7760; H 0.7200 0.6800 0.2451; H 0.2890 0.5674 0.5685; H 0.9681 0.3688 0.3764; H 0.2603 0.3485 0.9705; H 0.4221 0.1958 0.4902; H 0.6277 0.2962 0.8541; H 0.9946 0.6183 0.9488; H 0.0239 0.6332 0.4542; H 0.9637 0.6799 0.3260; H 0.0224 0.5982 0.3184; H 0.4344 0.6173 0.1116; H 0.4689 0.6950 0.1753; H 0.3453 0.6407 0.2199; H 0.1860 0.4953 0.3213; H 0.1294 0.4992 0.4540; H 0.1912 0.4245 0.4041; H 0.5176 0.5791 0.7873; H 0.6251 0.6329 0.7272; H 0.4361 0.6422 0.6956; H 0.7309 0.3199 0.1973; H 0.8619 0.3750 0.1727; H 0.6779 0.3951 0.1264; H 0.0657 0.4376 0.6434; H 0.0939 0.3685 0.5596; H 0.9885 0.3627 0.6644"}, "gas": {"FeNi2(acac)3(hfac)4": {"search": "The learned potential OrbMol-v2 relaxed 24 shaken starts, with any groups turned, and no other isomer tried. DFT relaxed the shape that it has in the crystal's start, and the potential's lowest. The second ended lower, by 0.5 kJ/mol.", "ligand_atoms_at_bonding_distance": "Fe has 6 O; Ni has 6 O (×2)", "dipole_D_in_r²SCAN": 10.27, "structure_Å": "Ni -1.526 1.429 1.532; Ni 1.462 -1.628 -1.413; Fe -0.510 -1.586 1.113; F -5.921 0.584 2.663; F -5.830 1.550 4.632; F -4.872 -0.402 4.323; F -1.434 5.503 3.667; F -2.709 4.915 5.355; F -0.625 4.226 5.263; F -3.571 4.185 -1.689; F -2.019 5.730 -1.532; F -3.420 5.410 0.130; F 2.751 2.086 -0.090; F 2.316 4.021 -1.033; F 2.475 3.872 1.156; F 5.135 -0.177 -3.829; F 5.277 1.051 -2.011; F 4.525 1.932 -3.877; F -0.072 2.847 -3.795; F -1.513 1.703 -2.597; F -0.899 0.963 -4.570; F 0.688 -3.824 -5.528; F 2.473 -2.575 -5.822; F 2.683 -4.743 -5.542; F 4.294 -6.119 -1.411; F 4.661 -4.590 0.122; F 2.848 -5.828 0.217; O 0.438 -2.986 2.145; O -2.188 -2.452 1.709; O -3.212 0.833 2.383; O -1.232 2.851 2.902; O -2.414 2.809 0.409; O 0.269 1.867 0.809; O 3.116 -0.669 -1.954; O 0.289 -0.157 -2.045; O 1.383 -2.385 -3.259; O 2.442 -3.200 -0.713; O -1.756 -0.204 0.222; O -0.434 -2.433 -0.713; O -0.401 -0.147 2.522; O 1.381 -0.958 0.583; C -1.369 -4.206 3.083; C -2.592 -1.711 -1.400; C 1.963 -0.230 2.758; C -3.373 2.626 3.977; C -0.385 3.867 -0.346; C 2.005 1.091 -3.168; C 2.808 -4.276 -2.832; C -0.004 -3.960 2.863; C -2.396 -3.440 2.508; C -2.693 -0.553 -0.604; C -1.479 -2.547 -1.491; C 0.684 0.096 3.210; C 2.291 -0.692 1.468; C -3.795 1.467 3.312; C -2.134 3.223 3.715; C -1.769 3.721 -0.198; C 0.521 2.934 0.176; C 3.103 0.359 -2.703; C 0.689 0.770 -2.808; C 2.059 -3.396 -3.623; C 2.919 -4.118 -1.443; C 1.049 -4.844 3.467; C -3.839 -3.739 2.800; C -3.909 0.307 -0.704; C -1.416 -3.614 -2.540; C 0.500 0.797 4.521; C 3.723 -0.885 1.095; C -5.121 0.810 3.740; C -1.735 4.481 4.510; C -2.693 4.777 -0.833; C 2.027 3.231 0.037; C 4.518 0.805 -3.116; C -0.454 1.589 -3.441; C 1.986 -3.645 -5.141; C 3.695 -5.177 -0.636; H -1.645 -5.041 3.725; H -3.423 -1.918 -2.074; H 2.794 -0.017 3.429; H -4.020 3.067 4.729; H -0.003 4.724 -0.894; H 2.181 1.945 -3.817; H 3.314 -5.111 -3.309; H 0.622 -5.638 4.091; H 1.737 -4.230 4.069; H 1.646 -5.291 2.657; H -4.298 -2.855 3.270; H -3.962 -4.610 3.455; H -4.374 -3.910 1.853; H -4.419 0.309 0.274; H -4.594 -0.053 -1.480; H -3.626 1.350 -0.906; H -2.422 -3.949 -2.828; H -0.920 -3.206 -3.436; H -0.819 -4.465 -2.184; H 1.326 0.577 5.210; H -0.460 0.513 4.974; H 0.479 1.885 4.344; H 3.886 -1.952 0.868; H 4.395 -0.569 1.901; H 3.957 -0.334 0.174"}}}, "run_times": ["r²SCAN single point on a molecule, to choose its spin, in VASP, 12 runs (101 atoms): 370 to 1,325 s each on 32 vCPUs (AMD EPYC, Intel Xeon).", "rev-vdW-DF2 relaxation of a crystal and its cell in VASP (202 atoms): 8,024 s on 32 vCPUs (AMD EPYC).", "single points on a crystal, up to r²SCAN+rVV10, in VASP (202 atoms): 4,840 s on 32 vCPUs (AMD EPYC).", "rev-vdW-DF2 single point on a molecule in its crystal's shape, in VASP (101 atoms): 3,866 s on 32 vCPUs (AMD EPYC).", "a search of a molecule's shapes, with the learned potential OrbMol-v2 (101 atoms): 318 s on 8 vCPUs (Intel Xeon).", "rev-vdW-DF2 relaxation of a molecule in VASP, 2 runs (101 atoms): 10,470 to 14,704 s each on 32 vCPUs (AMD EPYC, Intel Xeon).", "single points on a molecule, up to r²SCAN+rVV10, in VASP (101 atoms): 7,504 s on 32 vCPUs (AMD EPYC).", "single points on a molecule, up to PBE0, in VASP (101 atoms): 15,669 s on 32 vCPUs (AMD EPYC)."]}